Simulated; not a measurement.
{"formula": "AgVP2S6", "space_group": "P2/c", "property": "pair of antisites", "of": {"defect": "Ag and V on each other's sites", "charge": 0}, "method": {"name": "r²SCAN+rVV10 supercell, relaxed in a fixed cell", "program": "dft", "known_error": "It wasn't checked against measurement; in our tests larger cells changed it by up to 0.52 eV, and may change it by more where the two atoms aren't neighbours or leave their sites."}, "notes": ["Two nearby atoms of unlike elements, from among Ag and V, were exchanged in an antiferromagnetic supercell of 60 atoms that repeats every 10.2 Å, and all atoms were relaxed in the fixed cell.", "Only the neutral defect was calculated, though in a crystal with a gap a charged one may cost less.", "The remaining notes are on the crystal's structure and ground state.", "Without a U, the gap in r²SCAN+rVV10 of a compound with moments on an open d shell can be several times too narrow.", "r²SCAN+rVV10 can choose the wrong magnetic order, or give one to a crystal that really has none."], "caution": "The crystal's structure or ground state is in some doubt; see the notes after the results.", "structure": {"cell": {"a": 6.768, "b": 10.647, "c": 5.929, "beta": 106.64}, "sites": [["Ag", "2e", 0, 0.0642, 0.25], ["V", "2e", 0, 0.4183, 0.25], ["P", "4g", 0.1705, 0.2529, 0.8004], ["S", "4g", 0.2284, 0.421, 0.9911], ["S", "4g", 0.2402, 0.2694, 0.4883], ["S", "4g", 0.2826, 0.1023, 0.9852]], "relaxed_in": "r²SCAN+rVV10", "starting_structure": "a measured one from the Crystallography Open Database"}, "values": {"energy_to_exchange_two_nearby_atoms_eV": 0.63}, "ground_state": {"method": "r²SCAN+rVV10", "program": "dft", "energy_above_hull_meV_per_atom": 0, "magnetic_order": "antiferromagnetic"}, "notes_on_the_results": {"notes": ["The pair is Ag–V (3.77 Å), whose exchange takes 0.63 eV.", "The mean distance to the atoms that were nearest to each site goes from 2.79 to 2.52 Å with V on Ag's site (6 S) and from 2.45 to 2.70 Å with Ag on V's site (6 S, which end at 2.58 to 2.82 Å). The distances that shorten by 0.4 Å or more, to under 3.6 Å, are 2 S–V from 2.85 to 2.43 Å, 2 S–S from 3.97 to 3.35 Å and 1 S–S from 4.04 to 3.56 Å.", "The exchanged atoms' moments: V +1.9 μB, against −1.6 on its own site. Each is counted in a sphere whose size follows the atom's shortest bond, so part of a change can come from that. It has a net moment of 4.00 μB. The crystal's gap in r²SCAN+rVV10 is 0.45 eV, and the swap leaves 2.0 electrons in it, about 0.1 eV above the valence band.", "A learned potential (PET-OMat) gave DFT its first guess, and found no other low minimum by pushing the atoms around this pair, leaving aside any in which it goes back.", "The remaining notes are on the crystal's structure and ground state.", "Against the structure on which the magnetic orders were first compared, the lowest one's relaxation strains the crystal by up to 1.6% and shifts atoms by up to 0.13 Å."]}, "run_times": {"this_property": ["The learned potential PET-OMat, relaxations of a supercell with an antisite pair (60 atoms, 1 defect position): 43 s on 16 vCPUs (AMD EPYC).", "r²SCAN+rVV10 relaxation in a fixed cell, 3 runs (60 atoms, 12 k-points, spin-polarised): from 74 s (6 steps) to 95 s (8 steps) on 16 vCPUs (AMD EPYC), summing to 4.3 min.", "r²SCAN+rVV10 single point, 6 runs (spin-polarised): from 16 s (20 atoms, 36 k-points) to 1.7 min (60 atoms, 36 k-points) on 16 vCPUs (AMD EPYC), summing to 5.1 min.", "Together these used 2.7 vCPU-hours.", "Its runs, timed or not, include those on the perfect crystal."]}}